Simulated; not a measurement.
{"formula": "Mg5Pd4Cu", "space_group": "P4/mmm", "property": "orbital make-up of the electronic states", "method": {"name": "r²SCAN, with Löwdin's projections of the states", "program": "our DFT code", "known_error": "In our tests on 61 crystals, our DFT code and VASP agreed within 0.05 eV on a centre and 1 point on a share nine times in ten, but another choice of orbitals often changes a share by 10 to 60% of itself, and typically moves a centre by 0.1 eV, or by 0.3 for an early metal's d and 0.7 for a metal's p."}, "notes": ["Our DFT code projects the states on free atoms' orbitals, made orthogonal by Löwdin's method, and our own script averages over energy, so counts and shares are approximate.", "A shell's centre is the mean energy of the middle 80% of its filled states, over all its element's atoms, and its marks are the means around their 10% and 90% points. Its count includes its share of the bonds, so a formally empty shell has one too.", "Energies are from the Fermi level, and states are counted down to −12 eV. A shell may have gaps between its marks, so its centre is a mean and needn't be a level. Weight in a distant band can pull a mark far out, and the centre too.", "Densities of states are of both spins, and are converged to about 5%, except beside narrow peaks and in dips. Those at the Fermi level are averaged over about 0.1 eV, so beside a steep edge they take in its tail."], "caution": "Some of these results are doubtful; see the notes after them.", "structure": {"cell": {"a": 3.124, "c": 15.994}, "sites": [["Mg", "1a", 0, 0, 0], ["Mg", "2g", 0, 0, 0.2008], ["Mg", "2g", 0, 0, 0.4013], ["Pd", "2h", 0.5, 0.5, 0.0999], ["Pd", "2h", 0.5, 0.5, 0.3009], ["Cu", "1d", 0.5, 0.5, 0.5]], "relaxed_in": "r²SCAN", "starting_structure": "a calculated one from the Alexandria database"}, "values": {"filled_shells": {"Pd 4d": {"electrons_per_atom": 9.7, "centre_eV": -3.26, "lower_mark_eV": -4.5, "upper_mark_eV": -2.2}, "Cu 3d": {"electrons_per_atom": 9.9, "centre_eV": -3.06, "lower_mark_eV": -3.7, "upper_mark_eV": -2.5}}, "states_at_the_fermi_level_per_eV_per_atom": 0.36, "mean_states_per_eV_per_atom_in_ranges_from_the_fermi_level": {"−1.5 to 0 eV": 0.28, "−0.3 to 0 eV": 0.34, "0 to 0.3 eV": 0.34, "0 to 1.5 eV": 0.3}, "shares_at_the_fermi_level_percent": {"Pd 4d": 22, "Cu 3d": 2, "the rest": 76}, "states_at_the_fermi_level_per_eV_per_atom_of_its_element": {"Pd 4d": 0.2, "Cu 3d": 0.066}}, "ground_state": {"method": "r²SCAN", "program": "our DFT code", "energy_above_hull_meV_per_atom": 13, "magnetic_order": "none"}, "notes_on_the_results": {"notes": ["Within 1.5 eV of the Fermi level the density of states, per eV and atom and averaged over about 0.1 eV, is highest (0.37) at −0.10 eV. Within 1.5 eV of the Fermi level it is lowest (0.22) at −1.10 eV.", "The rest of the states lies in shells that aren't named, such as most elements' outer s, or in no orbital, as between the atoms. At the Fermi level it is so large that the named shells are a poor description. Most metals' empty p shells aren't projected on, so their neighbours' counts and shares take in part of that weight."]}, "run_times": {"this_property": ["Our DFT code, r²SCAN single point with density of states (10 atoms, 363 k-points, 2,205-point k-mesh for the density of states): 15 s on 16 vCPUs (AMD EPYC)."]}}